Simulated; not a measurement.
{"formula": "InSnSb2", "space_group": "R-3m", "property": "optical response and colour of a metal", "method": {"name": "r²SCAN+rVV10", "program": "dft", "known_error": "In our tests on 21 metals, its reflectance near 633 nm missed the measured one by 4 percentage points in the median, but by 19 to 28 in copper, TiN and AuAl₂, and in an earlier test by 38 in VN."}, "notes": ["The spectrum is that of independent particles, without local fields or spin–orbit coupling. The free electrons' damping isn't calculated, but taken as 0.1 eV. The transitions between bands are smeared by 0.1 eV, and their lifetimes, which would smooth peaks and dips, are left out.", "A reflectance is a flat surface's at normal incidence, and the colour is that of its mirror reflection in daylight. They and ε are means over polarisations. The film is free-standing and has that mean ε, and the sunlight is AM1.5G. The sphere is far smaller than the wavelength, and a value for a range is a mean over photon energy.", "The lowest plasmon is taken as the first energy at which ε₁ rises through zero with an ε₂ under 2, or under 5 if that zero is sharp. The strongest peak of energy loss can lie far higher. Over 8 eV ε₁ often grazes zero, so the plasmon can be many eV wide, and another zero could have counted. Its energy hasn't been tested against measurement."], "structure": {"cell": {"a": 4.292, "c": 21.125}, "sites": [["In", "3a", 0, 0, 0], ["Sn", "3b", 0, 0, 0.5], ["Sb", "6c", 0, 0, 0.2502]], "relaxed_in": "r²SCAN+rVV10", "starting_structure": "a calculated one from the Alexandria database"}, "values": {"unscreened_plasma_energy_of_free_electrons_eV": 7.6, "polarisation_of_plasmon_and_onset": "none, as they are those of the mean ε", "lowest_plasmon_eV": 14.14, "interband_onset_eV": null, "reflectance_percent": {"450 nm": 80, "550 nm": 80, "633 nm": 79, "650 nm": 80}, "permittivity_at_633_nm": {"ε1": -28, "ε2": 29}, "interband_ε2": {"0.5 eV": 25, "0.75 eV": 11, "1 eV": 15, "1.25 eV": 53, "1.5 eV": 72, "2 eV": 28, "3 eV": 8.6, "5 eV": 4.2}, "plasmonic_quality_−ε1/ε2_at_633_nm": 0.98, "colour_CIELAB": {"L*": 91, "a*": -1, "b*": -1, "C*": 1}, "sunlight_absorbed_by_an_opaque_piece_percent": 22, "daylight_through_a_10_nm_film_percent": 12, "width_of_hyperbolic_range_eV": 0.0, "absorption_of_a_small_sphere_in_water_um2_per_um3": {"400 to 700 nm": 7.2, "700 to 1350 nm": 2.6}, "mean_interband_ε2_from_800_to_2500_nm": 34}, "ground_state": {"method": "r²SCAN+rVV10", "program": "dft", "energy_above_hull_meV_per_atom": 73, "magnetic_order": "none"}, "notes_on_the_results": {"notes": ["The mean ε₁ first rises through zero at 1.08 eV, but with an ε₂ of 25 that is too damped to count as a plasmon. The lowest zero that is sharp, or has little loss, is the plasmon at 14.14 eV.", "Up to 8 eV, the mean ε₂ of the transitions between bands has local peaks of 77 at 1.4 eV and 5.8 at 5.6 eV. It is already over 1 at 0.3 eV, the lowest energy that is looked at, so no onset is given. A clear window, in which it stays under 1 just above the plasmon, is looked for only where the plasmon lies under 5 eV.", "Between 0.5 and 5 eV, a small sphere of it in water absorbs with its most prominent peak at 4.64 eV, where its cross-section for each volume is 239 μm² per μm³ and ε is −3.3 + 2.0i for the polarisation that absorbs most. The sphere's plasmon needs ε₁ near −3.5 and a small ε₂."]}, "run_times": {"this_property": ["r²SCAN+rVV10 single point with independent-particle optics (4 atoms, 500 k-points, 62 bands, k·p interpolation between the k-points): 36 s on 4 vCPUs (AMD EPYC)."]}}